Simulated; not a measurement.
{"formula": "SrP8N14", "space_group": "Cmcm", "property": "infrared spectrum", "method": {"name": "r²SCAN, from the harmonic vibrations at Γ and the Born charges", "program": "dft", "known_error": "In our tests of r²SCAN on 200 measured infrared and Raman lines of 41 crystals, half of the frequencies were within 1.6% and nine in ten within 7%, soft ones worst, but no intensity was compared with a measurement."}, "notes": ["By symmetry, the optical modes are 18Ag + 16B1g + 15B2g + 17B3g, seen in Raman spectra alone; 18B1u + 19B2u + 16B3u, seen in infrared spectra alone; and 16Au, seen in neither.", "Only a few kinds of bond are examined in naming a mode's motion, so it may also stretch others.", "The lines are at their harmonic, transverse frequencies. Stability away from Γ wasn't calculated. Intensities are areas, averaged over directions and for a mole of the formula as it's written. A relative one has the largest as 100, and is null where symmetry forbids the line. Brackets give the direction of the field that is absorbed. Only the main shares of the kinetic energy are given.", "The remaining notes are on the crystal's structure and ground state.", "The gap in r²SCAN is typically 20 to 30% too narrow, by our tests."], "caution": "Some of these results are doubtful; see the notes after them.", "structure": {"cell": {"a": 8.62, "b": 5.121, "c": 24.476}, "sites": [["Sr", "4a", 0, 0, 0], ["P", "16h", 0.1658, 0.2185, 0.1889], ["P", "16h", 0.1728, 0.4739, 0.5895], ["N", "8f", 0, 0.1247, 0.1706], ["N", "8f", 0, 0.3811, 0.5759], ["N", "8g", 0.2072, 0.2499, 0.25], ["N", "16h", 0.207, 0.2387, 0.0658], ["N", "16h", 0.2069, 0.4928, 0.6587]], "relaxed_in": "r²SCAN", "starting_structure": "a calculated one from the Open Quantum Materials Database"}, "values": {"infrared_active_lines": 53, "strongest_line_cm-1": 1087, "its_intensity_km_per_mol": 3982, "total_intensity_km_per_mol": 32510, "highest_polar_longitudinal_frequency_cm-1": 1579, "lines": [{"frequency_cm-1": 45, "symmetry": "Ag", "relative_intensity": null, "raman_active": true, "kinetic_energy": "P 56%, N 44%"}, {"frequency_cm-1": 46, "symmetry": "B1g", "relative_intensity": null, "raman_active": true, "kinetic_energy": "P 56%, N 44%"}, {"frequency_cm-1": 67, "symmetry": "Au", "relative_intensity": null, "raman_active": false, "kinetic_energy": "Sr 50%, P 28%, N 21%"}, {"frequency_cm-1": 74, "symmetry": "B1u (∥ c)", "relative_intensity": 0, "raman_active": false, "kinetic_energy": "Sr 51%, P 27%, N 22%"}, {"frequency_cm-1": 85, "symmetry": "B3g", "relative_intensity": null, "raman_active": true, "kinetic_energy": "P 57%, N 43%"}, {"frequency_cm-1": 101, "symmetry": "B2g", "relative_intensity": null, "raman_active": true, "kinetic_energy": "P 56%, N 44%"}, {"frequency_cm-1": 103, "symmetry": "B3u (∥ a)", "relative_intensity": 2, "raman_active": false, "kinetic_energy": "Sr 81%"}, {"frequency_cm-1": 105, "symmetry": "B3g", "relative_intensity": null, "raman_active": true, "kinetic_energy": "P 55%, N 45%"}, {"frequency_cm-1": 111, "symmetry": "B2u (∥ b)", "relative_intensity": 1, "raman_active": false, "kinetic_energy": "Sr 78%"}, {"frequency_cm-1": 118, "symmetry": "Au", "relative_intensity": null, "raman_active": false, "kinetic_energy": "Sr 49%, P 27%, N 24%"}, {"frequency_cm-1": 125, "symmetry": "B1u (∥ c)", "relative_intensity": 0, "raman_active": false, "kinetic_energy": "Sr 48%, P 27%, N 25%"}, {"frequency_cm-1": 136, "symmetry": "B2u (∥ b)", "relative_intensity": 0, "raman_active": false, "kinetic_energy": "N 71%, Sr 16%"}, {"frequency_cm-1": 137, "symmetry": "Ag", "relative_intensity": null, "raman_active": true, "kinetic_energy": "N 84%, P 16%"}, {"frequency_cm-1": 142, "symmetry": "B2u (∥ b)", "relative_intensity": 0, "raman_active": false, "kinetic_energy": "Sr 69%, N 21%"}, {"frequency_cm-1": 146, "symmetry": "B1u (∥ c)", "relative_intensity": 7, "raman_active": false, "kinetic_energy": "Sr 77%"}, {"frequency_cm-1": 177, "symmetry": "B3u (∥ a)", "relative_intensity": 0, "raman_active": false, "kinetic_energy": "P 50%, N 48%"}, {"frequency_cm-1": 180, "symmetry": "B1g", "relative_intensity": null, "raman_active": true, "kinetic_energy": "P 53%, N 47%"}, {"frequency_cm-1": 214, "symmetry": "Ag", "relative_intensity": null, "raman_active": true, "kinetic_energy": "P 52%, N 48%"}, {"frequency_cm-1": 217, "symmetry": "B2u (∥ b)", "relative_intensity": 0, "raman_active": false, "kinetic_energy": "P 49%, N 46%"}, {"frequency_cm-1": 227, "symmetry": "Au", "relative_intensity": null, "raman_active": false, "kinetic_energy": "P 57%, N 43%"}, {"frequency_cm-1": 228, "symmetry": "B2g", "relative_intensity": null, "raman_active": true, "kinetic_energy": "P 58%, N 42%"}, {"frequency_cm-1": 230, "symmetry": "B3g", "relative_intensity": null, "raman_active": true, "kinetic_energy": "P 53%, N 47%"}, {"frequency_cm-1": 230, "symmetry": "B1u (∥ c)", "relative_intensity": 0, "raman_active": false, "kinetic_energy": "P 53%, N 46%"}, {"frequency_cm-1": 253, "symmetry": "B2u (∥ b)", "relative_intensity": 0, "raman_active": false, "kinetic_energy": "N 72%, P 23%"}, {"frequency_cm-1": 257, "symmetry": "Ag", "relative_intensity": null, "raman_active": true, "kinetic_energy": "N 64%, P 36%"}, {"frequency_cm-1": 266, "symmetry": "Ag", "relative_intensity": null, "raman_active": true, "kinetic_energy": "N 85%"}, {"frequency_cm-1": 267, "symmetry": "B2u (∥ b)", "relative_intensity": 0, "raman_active": false, "kinetic_energy": "N 77%, P 19%"}, {"frequency_cm-1": 285, "symmetry": "B1u (∥ c)", "relative_intensity": 0, "raman_active": false, "kinetic_energy": "N 94%"}, {"frequency_cm-1": 293, "symmetry": "B3g", "relative_intensity": null, "raman_active": true, "kinetic_energy": "N 95%"}, {"frequency_cm-1": 302, "symmetry": "B2u (∥ b)", "relative_intensity": 0, "raman_active": false, "kinetic_energy": "N 95%"}, {"frequency_cm-1": 307, "symmetry": "Ag", "relative_intensity": null, "raman_active": true, "kinetic_energy": "N 96%"}, {"frequency_cm-1": 325, "symmetry": "B1u (∥ c)", "relative_intensity": 0, "raman_active": false, "kinetic_energy": "N 85%"}, {"frequency_cm-1": 333, "symmetry": "Au", "relative_intensity": null, "raman_active": false, "kinetic_energy": "P 59%, N 41%"}, {"frequency_cm-1": 336, "symmetry": "B3g", "relative_intensity": null, "raman_active": true, "kinetic_energy": "N 83%, P 17%"}, {"frequency_cm-1": 342, "symmetry": "B2g", "relative_intensity": null, "raman_active": true, "kinetic_energy": "P 65%, N 35%"}, {"frequency_cm-1": 350, "symmetry": "B2u (∥ b)", "relative_intensity": 0, "raman_active": false, "kinetic_energy": "N 87%"}, {"frequency_cm-1": 356, "symmetry": "Ag", "relative_intensity": null, "raman_active": true, "kinetic_energy": "N 94%"}, {"frequency_cm-1": 356, "symmetry": "B3u (∥ a)", "relative_intensity": 4, "raman_active": false, "kinetic_energy": "N 85%"}, {"frequency_cm-1": 357, "symmetry": "B1g", "relative_intensity": null, "raman_active": true, "kinetic_energy": "N 83%, P 17%"}, {"frequency_cm-1": 362, "symmetry": "B1u (∥ c)", "relative_intensity": 0, "raman_active": false, "kinetic_energy": "N 72%, P 24%"}, {"frequency_cm-1": 362, "symmetry": "B3g", "relative_intensity": null, "raman_active": true, "kinetic_energy": "N 80%, P 20%"}, {"frequency_cm-1": 399, "symmetry": "B3u (∥ a)", "relative_intensity": 7, "raman_active": false, "kinetic_energy": "N 57%, P 43%"}, {"frequency_cm-1": 402, "symmetry": "B1g", "relative_intensity": null, "raman_active": true, "kinetic_energy": "P 64%, N 36%"}, {"frequency_cm-1": 413, "symmetry": "B2g", "relative_intensity": null, "raman_active": true, "kinetic_energy": "P 86%"}, {"frequency_cm-1": 414, "symmetry": "B3u (∥ a)", "relative_intensity": 0, "raman_active": false, "kinetic_energy": "N 57%, P 43%"}, {"frequency_cm-1": 418, "symmetry": "Au", "relative_intensity": null, "raman_active": false, "kinetic_energy": "P 85%"}, {"frequency_cm-1": 424, "symmetry": "B1g", "relative_intensity": null, "raman_active": true, "kinetic_energy": "N 79%, P 21%"}, {"frequency_cm-1": 428, "symmetry": "B1u (∥ c)", "relative_intensity": 3, "raman_active": false, "kinetic_energy": "N 77%, P 22%"}, {"frequency_cm-1": 435, "symmetry": "B3g", "relative_intensity": null, "raman_active": true, "kinetic_energy": "N 77%, P 23%"}, {"frequency_cm-1": 441, "symmetry": "B2u (∥ b)", "relative_intensity": 4, "raman_active": false, "kinetic_energy": "N 81%, P 19%"}, {"frequency_cm-1": 441, "symmetry": "Au", "relative_intensity": null, "raman_active": false, "kinetic_energy": "N 57%, P 43%"}, {"frequency_cm-1": 445, "symmetry": "Ag", "relative_intensity": null, "raman_active": true, "kinetic_energy": "N 80%, P 20%"}, {"frequency_cm-1": 453, "symmetry": "B2g", "relative_intensity": null, "raman_active": true, "kinetic_energy": "N 63%, P 37%"}, {"frequency_cm-1": 495, "symmetry": "B1g", "relative_intensity": null, "raman_active": true, "kinetic_energy": "N 78%, P 22%"}, {"frequency_cm-1": 496, "symmetry": "B1u (∥ c)", "relative_intensity": 2, "raman_active": false, "kinetic_energy": "N 76%, P 24%"}, {"frequency_cm-1": 496, "symmetry": "B3u (∥ a)", "relative_intensity": 0, "raman_active": false, "kinetic_energy": "N 76%, P 24%"}, {"frequency_cm-1": 497, "symmetry": "Au", "relative_intensity": null, "raman_active": false, "kinetic_energy": "N 68%, P 32%"}, {"frequency_cm-1": 497, "symmetry": "B2g", "relative_intensity": null, "raman_active": true, "kinetic_energy": "N 68%, P 32%"}, {"frequency_cm-1": 497, "symmetry": "B3u (∥ a)", "relative_intensity": 1, "raman_active": false, "kinetic_energy": "N 62%, P 38%"}, {"frequency_cm-1": 497, "symmetry": "B1g", "relative_intensity": null, "raman_active": true, "kinetic_energy": "N 61%, P 39%"}, {"frequency_cm-1": 500, "symmetry": "B3g", "relative_intensity": null, "raman_active": true, "kinetic_energy": "N 75%, P 25%"}, {"frequency_cm-1": 501, "symmetry": "B2u (∥ b)", "relative_intensity": 35, "raman_active": false, "kinetic_energy": "N 74%, P 26%"}, {"frequency_cm-1": 503, "symmetry": "Ag", "relative_intensity": null, "raman_active": true, "kinetic_energy": "N 75%, P 25%"}, {"frequency_cm-1": 522, "symmetry": "B1u (∥ c)", "relative_intensity": 16, "raman_active": false, "kinetic_energy": "N 54%, P 46%"}, {"frequency_cm-1": 541, "symmetry": "B3g", "relative_intensity": null, "raman_active": true, "kinetic_energy": "N 55%, P 45%"}, {"frequency_cm-1": 562, "symmetry": "B2u (∥ b)", "relative_intensity": 7, "raman_active": false, "kinetic_energy": "N 73%, P 27%"}, {"frequency_cm-1": 562, "symmetry": "B1u (∥ c)", "relative_intensity": 1, "raman_active": false, "kinetic_energy": "N 67%, P 33%"}, {"frequency_cm-1": 563, "symmetry": "Ag", "relative_intensity": null, "raman_active": true, "kinetic_energy": "N 74%, P 26%"}, {"frequency_cm-1": 566, "symmetry": "B3g", "relative_intensity": null, "raman_active": true, "kinetic_energy": "N 68%, P 32%"}, {"frequency_cm-1": 576, "symmetry": "B2u (∥ b)", "relative_intensity": 2, "raman_active": false, "kinetic_energy": "N 84%, P 16%"}, {"frequency_cm-1": 576, "symmetry": "Ag", "relative_intensity": null, "raman_active": true, "kinetic_energy": "N 83%, P 17%"}, {"frequency_cm-1": 583, "symmetry": "Au", "relative_intensity": null, "raman_active": false, "kinetic_energy": "N 64%, P 36%"}, {"frequency_cm-1": 584, "symmetry": "B3u (∥ a)", "relative_intensity": 62, "raman_active": false, "kinetic_energy": "N 64%, P 36%"}, {"frequency_cm-1": 584, "symmetry": "B2g", "relative_intensity": null, "raman_active": true, "kinetic_energy": "N 63%, P 37%"}, {"frequency_cm-1": 584, "symmetry": "B1g", "relative_intensity": null, "raman_active": true, "kinetic_energy": "N 64%, P 36%"}, {"frequency_cm-1": 665, "symmetry": "B2u (∥ b)", "relative_intensity": 0, "raman_active": false, "kinetic_energy": "N 53%, P 46%"}, {"frequency_cm-1": 665, "symmetry": "Ag", "relative_intensity": null, "raman_active": true, "kinetic_energy": "N 54%, P 46%"}, {"frequency_cm-1": 674, "symmetry": "B1g", "relative_intensity": null, "raman_active": true, "kinetic_energy": "P 87%"}, {"frequency_cm-1": 674, "symmetry": "B2g", "relative_intensity": null, "raman_active": true, "kinetic_energy": "P 93%"}, {"frequency_cm-1": 676, "symmetry": "B3u (∥ a)", "relative_intensity": 0, "raman_active": false, "kinetic_energy": "P 87%"}, {"frequency_cm-1": 676, "symmetry": "Au", "relative_intensity": null, "raman_active": false, "kinetic_energy": "P 93%"}, {"frequency_cm-1": 738, "symmetry": "B1u (∥ c)", "relative_intensity": 52, "raman_active": false, "kinetic_energy": "P 53%, N 47%"}, {"frequency_cm-1": 766, "symmetry": "B3u (∥ a)", "relative_intensity": 3, "raman_active": false, "kinetic_energy": "P 70%, N 30%"}, {"frequency_cm-1": 768, "symmetry": "B1g", "relative_intensity": null, "raman_active": true, "kinetic_energy": "P 71%, N 29%"}, {"frequency_cm-1": 776, "symmetry": "B3g", "relative_intensity": null, "raman_active": true, "kinetic_energy": "P 54%, N 46%"}, {"frequency_cm-1": 796, "symmetry": "B2u (∥ b)", "relative_intensity": 16, "raman_active": false, "kinetic_energy": "P 78%, N 22%", "motion": "stretches P–N"}, {"frequency_cm-1": 802, "symmetry": "Ag", "relative_intensity": null, "raman_active": true, "kinetic_energy": "P 75%, N 25%", "motion": "stretches P–N"}, {"frequency_cm-1": 803, "symmetry": "B1u (∥ c)", "relative_intensity": 7, "raman_active": false, "kinetic_energy": "P 72%, N 28%", "motion": "stretches P–N"}, {"frequency_cm-1": 815, "symmetry": "B3g", "relative_intensity": null, "raman_active": true, "kinetic_energy": "P 64%, N 36%", "motion": "stretches P–N"}, {"frequency_cm-1": 821, "symmetry": "Au", "relative_intensity": null, "raman_active": false, "kinetic_energy": "P 70%, N 30%", "motion": "stretches P–N"}, {"frequency_cm-1": 822, "symmetry": "B1u (∥ c)", "relative_intensity": 8, "raman_active": false, "kinetic_energy": "P 62%, N 38%", "motion": "stretches P–N"}, {"frequency_cm-1": 830, "symmetry": "B3u (∥ a)", "relative_intensity": 0, "raman_active": false, "kinetic_energy": "P 71%, N 29%", "motion": "stretches P–N"}, {"frequency_cm-1": 832, "symmetry": "B2u (∥ b)", "relative_intensity": 3, "raman_active": false, "kinetic_energy": "P 54%, N 46%"}, {"frequency_cm-1": 836, "symmetry": "Ag", "relative_intensity": null, "raman_active": true, "kinetic_energy": "P 56%, N 44%"}, {"frequency_cm-1": 837, "symmetry": "B3g", "relative_intensity": null, "raman_active": true, "kinetic_energy": "P 57%, N 43%", "motion": "stretches P–N"}, {"frequency_cm-1": 841, "symmetry": "B2g", "relative_intensity": null, "raman_active": true, "kinetic_energy": "P 66%, N 34%", "motion": "stretches P–N"}, {"frequency_cm-1": 845, "symmetry": "B1g", "relative_intensity": null, "raman_active": true, "kinetic_energy": "N 59%, P 41%", "motion": "stretches P–N"}, {"frequency_cm-1": 847, "symmetry": "B2g", "relative_intensity": null, "raman_active": true, "kinetic_energy": "N 91%", "motion": "stretches P–N"}, {"frequency_cm-1": 847, "symmetry": "Au", "relative_intensity": null, "raman_active": false, "kinetic_energy": "N 91%", "motion": "stretches P–N"}, {"frequency_cm-1": 850, "symmetry": "B3u (∥ a)", "relative_intensity": 21, "raman_active": false, "kinetic_energy": "N 86%", "motion": "stretches P–N"}, {"frequency_cm-1": 853, "symmetry": "B1g", "relative_intensity": null, "raman_active": true, "kinetic_energy": "N 61%, P 39%", "motion": "stretches P–N"}, {"frequency_cm-1": 878, "symmetry": "Ag", "relative_intensity": null, "raman_active": true, "kinetic_energy": "N 67%, P 33%", "motion": "stretches P–N"}, {"frequency_cm-1": 878, "symmetry": "B2u (∥ b)", "relative_intensity": 46, "raman_active": false, "kinetic_energy": "N 67%, P 33%", "motion": "stretches P–N"}, {"frequency_cm-1": 883, "symmetry": "B1u (∥ c)", "relative_intensity": 2, "raman_active": false, "kinetic_energy": "N 73%, P 27%", "motion": "stretches P–N"}, {"frequency_cm-1": 885, "symmetry": "B3g", "relative_intensity": null, "raman_active": true, "kinetic_energy": "N 74%, P 26%", "motion": "stretches P–N"}, {"frequency_cm-1": 893, "symmetry": "B2u (∥ b)", "relative_intensity": 50, "raman_active": false, "kinetic_energy": "P 52%, N 48%", "motion": "stretches P–N"}, {"frequency_cm-1": 893, "symmetry": "Ag", "relative_intensity": null, "raman_active": true, "kinetic_energy": "P 52%, N 48%", "motion": "stretches P–N"}, {"frequency_cm-1": 931, "symmetry": "B1u (∥ c)", "relative_intensity": 61, "raman_active": false, "kinetic_energy": "N 85%", "motion": "stretches P–N"}, {"frequency_cm-1": 955, "symmetry": "Au", "relative_intensity": null, "raman_active": false, "kinetic_energy": "N 88%", "motion": "stretches P–N"}, {"frequency_cm-1": 957, "symmetry": "B2g", "relative_intensity": null, "raman_active": true, "kinetic_energy": "N 86%", "motion": "stretches P–N"}, {"frequency_cm-1": 957, "symmetry": "B3u (∥ a)", "relative_intensity": 30, "raman_active": false, "kinetic_energy": "N 88%", "motion": "stretches P–N"}, {"frequency_cm-1": 959, "symmetry": "B1g", "relative_intensity": null, "raman_active": true, "kinetic_energy": "N 86%", "motion": "stretches P–N"}, {"frequency_cm-1": 1014, "symmetry": "B3g", "relative_intensity": null, "raman_active": true, "kinetic_energy": "N 78%, P 22%", "motion": "stretches P–N"}, {"frequency_cm-1": 1070, "symmetry": "B2u (∥ b)", "relative_intensity": 0, "raman_active": false, "kinetic_energy": "N 56%, P 44%", "motion": "stretches P–N"}, {"frequency_cm-1": 1070, "symmetry": "Ag", "relative_intensity": null, "raman_active": true, "kinetic_energy": "N 56%, P 44%", "motion": "stretches P–N"}, {"frequency_cm-1": 1085, "symmetry": "Ag", "relative_intensity": null, "raman_active": true, "kinetic_energy": "N 79%, P 21%", "motion": "stretches P–N"}, {"frequency_cm-1": 1085, "symmetry": "B3g", "relative_intensity": null, "raman_active": true, "kinetic_energy": "N 79%, P 21%", "motion": "stretches P–N"}, {"frequency_cm-1": 1087, "symmetry": "B2u (∥ b)", "relative_intensity": 100, "raman_active": false, "kinetic_energy": "N 79%, P 21%", "motion": "stretches P–N"}, {"frequency_cm-1": 1087, "symmetry": "B1u (∥ c)", "relative_intensity": 0, "raman_active": false, "kinetic_energy": "N 79%, P 21%", "motion": "stretches P–N"}, {"frequency_cm-1": 1104, "symmetry": "B1g", "relative_intensity": null, "raman_active": true, "kinetic_energy": "N 83%, P 17%", "motion": "stretches P–N"}, {"frequency_cm-1": 1104, "symmetry": "B2g", "relative_intensity": null, "raman_active": true, "kinetic_energy": "N 83%, P 17%", "motion": "stretches P–N"}, {"frequency_cm-1": 1105, "symmetry": "B3u (∥ a)", "relative_intensity": 98, "raman_active": false, "kinetic_energy": "N 83%, P 17%", "motion": "stretches P–N"}, {"frequency_cm-1": 1105, "symmetry": "Au", "relative_intensity": null, "raman_active": false, "kinetic_energy": "N 83%, P 17%", "motion": "stretches P–N"}, {"frequency_cm-1": 1203, "symmetry": "B1g", "relative_intensity": null, "raman_active": true, "kinetic_energy": "N 94%", "motion": "stretches P–N"}, {"frequency_cm-1": 1203, "symmetry": "B2g", "relative_intensity": null, "raman_active": true, "kinetic_energy": "N 94%", "motion": "stretches P–N"}, {"frequency_cm-1": 1205, "symmetry": "B3u (∥ a)", "relative_intensity": 21, "raman_active": false, "kinetic_energy": "N 94%", "motion": "stretches P–N"}, {"frequency_cm-1": 1205, "symmetry": "Au", "relative_intensity": null, "raman_active": false, "kinetic_energy": "N 94%", "motion": "stretches P–N"}, {"frequency_cm-1": 1234, "symmetry": "Au", "relative_intensity": null, "raman_active": false, "kinetic_energy": "N 87%", "motion": "stretches P–N"}, {"frequency_cm-1": 1234, "symmetry": "B2g", "relative_intensity": null, "raman_active": true, "kinetic_energy": "N 87%", "motion": "stretches P–N"}, {"frequency_cm-1": 1266, "symmetry": "B3u (∥ a)", "relative_intensity": 67, "raman_active": false, "kinetic_energy": "N 82%, P 18%", "motion": "stretches P–N"}, {"frequency_cm-1": 1266, "symmetry": "B1g", "relative_intensity": null, "raman_active": true, "kinetic_energy": "N 82%, P 18%", "motion": "stretches P–N"}, {"frequency_cm-1": 1359, "symmetry": "Au", "relative_intensity": null, "raman_active": false, "kinetic_energy": "N 87%", "motion": "stretches P–N"}, {"frequency_cm-1": 1359, "symmetry": "B2g", "relative_intensity": null, "raman_active": true, "kinetic_energy": "N 87%", "motion": "stretches P–N"}, {"frequency_cm-1": 1524, "symmetry": "B1u (∥ c)", "relative_intensity": 74, "raman_active": false, "kinetic_energy": "N 80%, P 20%", "motion": "stretches P–N"}, {"frequency_cm-1": 1579, "symmetry": "B3g", "relative_intensity": null, "raman_active": true, "kinetic_energy": "N 77%, P 23%", "motion": "stretches P–N"}]}, "ground_state": {"method": "r²SCAN", "program": "dft", "energy_above_hull_meV_per_atom": 0, "magnetic_order": "none"}, "notes_on_the_results": {"notes": ["The second strongest line, at 1105 cm⁻¹, is 98% as strong as the strongest, so a small error could make them change places.", "The Born charges, as means over directions and each element's atoms, are 2.82 for Sr, 3.90 for P and −2.43 for N. A line's dipole needn't follow from the mean Born charges, since their principal values run from 2.39 to 3.58 for Sr and from −4.20 to −1.32 for N."]}, "run_times": {"this_property": ["r²SCAN DFPT Γ-point phonons, permittivity and Born charges with their ground state (46 atoms, 21 k-points, further k-points of its own for the field's response): 3.3 min on 16 vCPUs (Intel Xeon)."]}}